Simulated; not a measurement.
{"formula": "Ta8VC4S8", "space_group": "R-3m", "property": "altermagnetism and spin splitting", "method": {"name": "r²SCAN", "program": "dft", "known_error": "Its classing of a given order agreed with a second analysis for all 137 antiferromagnets in our tests, so it is as sure as the calculated order and structure."}, "notes": ["The values leave out spin–orbit coupling.", "The remaining notes are on the crystal's structure and ground state.", "r²SCAN can give a metal moments that are too large, or that the real one lacks, and can choose the wrong order."], "values": {"is_altermagnet": false, "largest_spin_moment_within_a_sphere_μB": 2.17}, "structure": {"cell": {"a": 6.623, "c": 25.902}, "sites": [["Ta", "6c", 0, 0, 0.1226], ["Ta", "18h", 0.1615, 0.8385, 0.2109], ["V", "3a", 0, 0, 0], ["C", "3b", 0, 0, 0.5], ["C", "9d", 0.5, 0, 0.5], ["S", "6c", 0, 0, 0.2742], ["S", "18h", 0.1658, 0.8342, 0.6069]], "relaxed_in": "r²SCAN", "starting_structure": "a calculated one from the Materials Project"}, "ground_state": {"method": "r²SCAN", "program": "dft", "energy_above_hull_meV_per_atom": 9, "magnetic_order": "antiferromagnetic"}, "notes_on_the_results": {"notes": ["In the calculated order, spins are opposed in 2/3 of the V–V pairs at 6.62 Å and in 1/3 at 9.44 Å. The real crystal's pattern can be another.", "It isn't an altermagnet, since a translation takes one spin's atoms to the other's, which makes the two spins' bands the same at every k-point. None of the orders that were searched is one."]}}